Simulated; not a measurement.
{"formula": "RbYGeS3", "space_group": "P2_1/m", "property": "band gap", "method": {"name": "HSE06, without phonons or spin–orbit coupling, but for the values that name the coupling", "program": "dft", "known_error": "In our tests on 150 semiconductors to which it gave 1 to 4 eV, HSE06 missed the measured gap by 0.3 eV on average, and was up to about 1 eV too narrow in ionic ones."}, "notes": ["HSE06's band edges were sought on its k-mesh, at points where the ground state's bands lie at or near their edges, and where its own levels pointed to a narrower gap. So a place that symmetry doesn't fix is usually taken from those bands, and is only rough.", "Coordinates of k are in the reciprocal axes of the conventional cell."], "values": {"band_gap_eV": 1.74, "gap_type": "indirect", "valence_top_at": "near k = (0.09, 0.11, −0.08)", "conduction_bottom_at": "Γ", "least_direct_gap_eV": 1.85, "least_direct_gap_at": "Γ", "band_gap_with_spin_orbit_eV": 1.74}, "structure": {"cell": {"a": 8.408, "b": 3.882, "c": 10.787, "beta": 109.69}, "sites": [["Rb", "2e", 0.238, 0.25, 0.2803], ["Y", "2e", 0.638, 0.25, 0.1544], ["Ge", "2e", 0.1314, 0.25, 0.5605], ["S", "2e", 0.1137, 0.25, 0.7695], ["S", "2e", 0.5992, 0.25, 0.8959], ["S", "2e", 0.6723, 0.25, 0.4184]], "relaxed_in": "r²SCAN+rVV10", "starting_structure": "a calculated one from the Open Quantum Materials Database"}, "ground_state": {"method": "r²SCAN+rVV10", "program": "dft", "energy_above_hull_meV_per_atom": 48, "band_gap_eV": 1.37, "magnetic_order": "none"}, "notes_on_the_results": {"notes": ["At their nearest, the two edges' k-points lie 0.19 Å⁻¹ apart.", "Spin–orbit coupling doesn't change the gap in r²SCAN on this structure, and so is taken not to change HSE06's."]}, "run_times": {"this_property": ["HSE06 single point with band energies, 2 runs (12 atoms, 48 k-points): 26 s (bands at 1 k-point) and 29 s (bands at 3 k-points) on 16 vCPUs (Intel Xeon).", "r²SCAN single point, 2 runs (12 atoms): 14 s (30 k-points) and 30 s (120 k-points) on 4 vCPUs (Intel Xeon).", "r²SCAN single point with band energies (12 atoms, 30 k-points, bands at 69 k-points): 8 s on 16 vCPUs (Intel Xeon).", "r²SCAN single point with band energies, 2 runs (12 atoms, 30 k-points): 15 s (bands at 20 k-points) and 21 s (bands at 15 k-points) on 4 vCPUs (Intel Xeon).", "r²SCAN+SOC single point with band energies (12 atoms, 30 k-points, with a search for the band edges over many further k-points): 21 s on 16 vCPUs (Intel Xeon).", "Together these used 28 vCPU-minutes.", "Of these, the runs added for a study of the band edges with spin–orbit coupling (methods run: r²SCAN, r²SCAN+SOC) used 13 vCPU-minutes.", "A calculation may also rest on runs that weren't added for it."]}}